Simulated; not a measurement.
{"formula": "ZnMnO3", "space_group": "C2/m", "property": "altermagnetism and spin splitting", "method": {"name": "r²SCAN+U (U = 1.7 eV on Mn)", "program": "dft", "known_error": "Its classing of a given order agreed with a second analysis for all 137 antiferromagnets in our tests, so it is as sure as the calculated order and structure."}, "notes": ["These values belong to the calculated collinear order, which may well not be the real one, and another order would have others.", "In the calculated order, spins are opposed in all of the Mn–Mn pairs at 2.85 Å and in none at 2.91 Å. The real crystal's pattern can be another.", "The remaining notes are on the crystal's structure and ground state.", "In our tests on oxides, the gap in r²SCAN with a U missed measured ones by 0.5 eV on average, and was about as often too wide as too narrow.", "r²SCAN+U can choose the wrong magnetic order, or give one to a crystal that really has none."], "values": {"is_altermagnet": false, "largest_spin_moment_within_a_sphere_μB": 2.64}, "structure": {"cell": {"a": 4.831, "b": 8.931, "c": 4.918, "beta": 105.41}, "sites": [["Zn", "4g", 0, 0.1464, 0], ["Mn", "4h", 0, 0.3407, 0.5], ["O", "4i", 0.29, 0, 0.2765], ["O", "8j", 0.2439, 0.196, 0.7292]], "relaxed_in": "r²SCAN+U (U = 1.7 eV on Mn)", "starting_structure": "a calculated one from the Alexandria database"}, "ground_state": {"method": "r²SCAN+U", "program": "dft", "energy_above_hull_meV_per_atom": 97, "magnetic_order": "antiferromagnetic"}, "notes_on_the_results": {"notes": ["It isn't an altermagnet, since a translation takes one spin's atoms to the other's, which makes the two spins' bands the same at every k-point. None of the orders that were searched is one.", "The remaining notes are on the crystal's structure and ground state.", "Another structure of this formula, one from the Materials Project in space group R-3, lies 90 meV per atom below the crystal."]}}